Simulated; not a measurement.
{"formula": "Ba4Ni3CoS8", "space_group": "Amm2", "property": "magnetic moments under pressure", "method": {"name": "r²SCAN, from cells of slightly less and more volume with the shape and atoms relaxed, at 0 K", "program": "dft", "known_error": "In our tests of r²SCAN on three strongly magnetic metals, the net moment's fall with pressure was within 12% of the measured one in two of them, but three times too small in YFe₂, and in 29 crystals whose d ln m/d ln V was 1 or more, another meta-GGA found no magnetic order in half, and typically differed by a factor of two in the rest."}, "notes": ["The remaining notes are on the crystal's structure and ground state.", "Without a U, r²SCAN can turn an insulating sulfide or selenide with moments into a metal, as r²SCAN did GaV₄S₈ in our tests, though most such metals had no gap in HSE06 either.", "r²SCAN can give a metal moments that are too large, or that the real one lacks, and can choose the wrong order."], "caution": "Some of these results are doubtful; see the notes after them.", "values": {"log_moment_slope_with_log_volume": 1.45, "hydrostatic_bulk_modulus_GPa": 49.9}, "structure": {"cell": {"a": 4.514, "b": 9.005, "c": 17.783}, "sites": [["Ba", "2a", 0, 0, 0], ["Ba", "2a", 0, 0, 0.4985], ["Ba", "4e", 0.5, 0.247, 0.1957], ["Ni", "2a", 0, 0, 0.3066], ["Ni", "4e", 0.5, 0.2508, 0.89], ["Co", "2a", 0, 0, 0.8038], ["S", "2a", 0, 0, 0.1769], ["S", "2a", 0, 0, 0.6762], ["S", "2b", 0.5, 0, 0.3479], ["S", "2b", 0.5, 0, 0.8489], ["S", "4d", 0, 0.2492, 0.8488], ["S", "4e", 0.5, 0.2497, 0.5195]], "relaxed_in": "r²SCAN", "starting_structure": "a calculated one from the Alexandria database"}, "ground_state": {"method": "r²SCAN", "program": "dft", "energy_above_hull_meV_per_atom": 29, "magnetic_order": "antiferromagnetic"}, "notes_on_the_results": {"notes": ["With 2% less and more volume (steps of 0.02 in ln V), and the shape and atoms relaxed, in the same magnetic order, the pressure changes by +1.01 and −0.98 GPa, which is a bulk modulus of 49.9 GPa. Each 1% of volume changes a by 0.32%, b by 0.36% and c by 0.32%.", "The integral of the spin density's size, which is 0.43 μB per atom, changes by −3.16% when squeezed and by +2.65% when stretched, so d ln m/d ln V is 1.45.", "Its elastic constants didn't settle whether the structure is mechanically stable, and these results are for it with its symmetry kept.", "The remaining notes are on the crystal's structure and ground state.", "In its magnetic order, a distortion strains the crystal by up to 0.3% and shifts atoms by up to 0.02 Å, which is averaged out in the structure that is given."]}, "run_times": {"this_property": ["r²SCAN relaxation in a fixed cell, 9 runs (32 atoms, 135 k-points, spin-polarised): from 2.7 min (2 steps) to 7.5 min (4 steps) on 16 vCPUs (Intel Xeon), summing to 54 min."]}}